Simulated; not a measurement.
{"property": "binding of a point defect to a dislocation", "host": "GaN", "host_structure": "wurtzite", "dislocation": "perfect basal screw dislocation", "burgers_vector": "1/3⟨11-20⟩, 3.18 Å long", "line": "⟨11-20⟩", "form": "shuffle set, in the middle of a six-membered ring (rings as seen along the line)", "defect": "Be in place of Ga", "series": ["Substitutes for Ga, and its vacancy, at the perfect basal screw dislocation (shuffle set) in GaN, by defect", "Be in place of Ga at the dislocations of GaN, by dislocation"], "definition": "The defect's energy in the perfect crystal less that at its best place found at the core, each over the same cell without it, so that a positive value means attraction. The defect is defined by the atoms added and removed, and may take any shape. The main value has the Fermi level at the middle of each method's own gap, and on each side the charge that HSE06 makes stable there, among those found. The cores' own bands keep their filling.", "cell": "A periodic cell of 576 atoms, 12.7 Å long along the line, has two straight dislocations of opposite sign. Each lies 16 Å from the nearest other, and the cell was strained to cancel its mean stress, except along the line. They were begun undissociated, and the cell is too small for widely split partials. One dislocation takes the defect.", "method": "Plane-wave PAW DFT in our DFT code, at 0 K, with no vibrations or spin–orbit coupling. Every run has a cutoff of 330 eV (the middle of its fade, and below the program's default for many elements) and Gaussian smearing of 0.01 eV. r²SCAN relaxed the structures, at its own lattice. The values in HSE06 and a dielectric-dependent r²SCAN hybrid (18.4% exact exchange, which is 1/ε∞ in r²SCAN) are single points on those. Each supercell's energy follows our DFT code's search for lower electronic states, magnetic ones included. The reference is a perfect supercell of 576 atoms with the same length along the line. Forces are under 0.02 eV/Å, at the k-point (¼, ¼, ¼). Charged cells have Kumagai and Oba's correction, with r²SCAN's static permittivity (a mean of 9.9), and the two cells are aligned by the potential at the atoms farthest from the cores. A charge counts only where our own test finds its carriers bound to the defect, and not spread through the cell or along a core. A carrier that only a hybrid's own relaxation would trap is missed.", "search": "At the core the learned potential PET-MAD made 57 relaxations, from unlike sites and from random leaps. At each charge of the main search another learned potential relaxed 34 starts. DFT relaxed 8 structures: the lowest of those and some sites picked for their strain or bonding, and at other charges its own lowest. The perfect crystal was searched likewise, with 8 in DFT.", "known_errors": "This kind of calculation missed its small check against measurements. In Si, r²SCAN binds neutral O 44% and neutral B 90% more strongly than measured, and neutral Au 53% more weakly, though measurements average over sites. A weaker check of sites, mostly against images of nitride alloys, passed with 9 of 10: in eight cases in GaN, AlN and diamond (four from one experiment) r²SCAN puts the solute on the observed side of the core, as its size alone would, and in GaN it picks the dislocation that gathers more Al, but not the one that gathers more Mg. Binding energies in other hosts, and the charge levels, are unchecked. In 15 repeats, a cell with 1.8 times the atoms changed r²SCAN's binding by 0.025 eV (3%) on average, and by up to 0.08 eV (20%) for a charged dopant in GaAs. In 5, a longer line changed it by 0.016 eV (1%) on average. In 29 random cases, two searches from different seeds, one twice as wide and neither with exchanges of atoms, gave main values within 0.05 eV in 25. For a vacancy and an interstitial in SiC they differed by 0.6 and 0.7 eV (19 and 66%). In 6 cases the energy at some charge differed by over 0.1 eV, so the other charges and the levels are less sure. On 67 bindings in 14 semiconductors, r²SCAN in VASP differed by 0.024 eV (2%) on average, and at most by 0.18 eV (43%), for Cu in InP. That leaves out five in which VASP ended in another spin state, and those in which it gave no value. In 58 tests of r²SCAN, PBEsol and RPBE on small cells, these settings gave forces within 0.5% of those at 600 eV with the default cores.", "charge": {"at_the_core": -1, "in_the_perfect_crystal": -1}, "binding_energy_eV": {"r²SCAN": 0.71, "HSE06": 0.78, "dielectric-dependent r²SCAN hybrid": 0.86}, "agreement": "All find attraction. They span 0.15 eV, or 19% of their mean size.", "by_charge": {"+1": {"r²SCAN at the core": "not calculated", "r²SCAN in the perfect crystal": "leaves holes in a band"}, "0": {"r²SCAN at the core": "3 N at 1.62–1.70 Å, 1.0 μB", "r²SCAN in the perfect crystal": "3 N at 1.72–1.73 Å, 1.0 μB, and metastable, as freeing carriers to a band gains 0.08 eV"}, "−1": {"r²SCAN at the core": "3 N at 1.63–1.72 Å, 0.0 μB", "r²SCAN in the perfect crystal": "4 N at 1.82–1.83 Å, 0.0 μB", "binding_eV": {"r²SCAN": 0.71, "HSE06": 0.78}}}, "charge_levels": {"about": "Transitions between the charges that count, in eV above the perfect crystal's valence edge, so with no shallow, hydrogen-like ones. HSE06 has only the charges that r²SCAN makes stable in or near its gap, at the core or in the crystal. The core's are given only within the window in which the clean core stays neutral, as judged by the clean array's bands and by opening a bond to trap two carriers, with like trials of one. Here it's narrowed by a deeper trap, which separate runs found by relaxing a guest's charged form without the guest.", "r²SCAN": {"crystal's_gap": 2.37, "in_the_perfect_crystal": "none found", "window": [0.16, 2.15], "at_the_core": {"0/−1": 0.61}, "binding_eV_with_the_Fermi_level_at_the_window's_ends": [1.16, 0.71]}, "HSE06": {"crystal's_gap": 3.21, "in_the_perfect_crystal": {"0/−1": 0.35}, "window": [0.24, 2.98], "at_the_core": {"0/−1": 1.11}, "binding_eV_with_the_Fermi_level_at_the_window's_ends": [1.54, 0.78]}}, "by_place": {"about": "r²SCAN's binding at each unlike place that it relaxed, with the charge −1 there and in the perfect crystal.", "columns": ["x from the core's middle (Å)", "y", "the clean site's volume (% over the crystal's)", "nearest atoms", "binding (eV)"], "rows": [[-2.0, -0.6, 0.2, "3 N at 1.63–1.72 Å", 0.71], [-0.6, 2.0, 2.1, "3 N at 1.63–1.73 Å", 0.56], [-3.6, 1.8, 0.1, "4 N at 1.74–2.02 Å", 0.05], [2.0, 1.8, -0.8, "4 N at 1.80–1.91 Å", 0.03], [7.5, -8.6, 0.0, "4 N at 1.82–1.83 Å", 0.01, "between the dislocations"], [1.1, -1.2, 2.1, "3 N at 1.69–1.84 Å", -0.26]]}, "structures_in_r²SCAN": {"about": "Of the main states. Atoms are given in Å from the guest, with z along the line, and at the core y normal to (0001). The crystal's nearest neighbours are 1.95 Å apart. A Löwdin charge depends on its basis, and suits only a comparison of the two places.", "clean_core": {"period_ang": 3.18, "in_6.37_ang_of_line": {"rings_of_3_4_5_or_7_atoms": {}, "atoms_without_their_four_usual_neighbours": {}}, "shortest_and_longest_bonds_ang": {"Ga–N": [1.9, 2.14]}, "least_and_greatest_bond_angle_deg": [91, 130]}, "at_the_core": {"ang_from_the_core's_middle": 2.1, "clean_site's_Voronoi_volume_percent_over_the_crystal's": 0.2, "clean_site's_neighbours": {"N": 4}, "electron's_potential_energy_at_the_clean_site_over_the_far_atoms'_eV": -0.24, "nearest_atoms": "3 N at 1.63–1.72 Å", "ang_off_its_site": 0.63, "host_atoms_that_moved_over_0.3_bonds": 0, "Lowdin_charge_e": 1.57, "moment_added_to_the_cell_muB": 0.0, "charge_correction_eV": 0.09, "atoms": ["Be 0.00 0.00 0.00", "N 1.17 -0.76 -0.84", "N -1.48 -0.75 0.38", "N 0.15 1.69 -0.26", "Ga 0.24 -0.15 -2.66", "Ga -2.51 -0.16 -1.21", "Ga 1.15 2.29 1.26", "Ga -1.61 2.42 -0.02", "Ga 2.91 -0.20 0.03", "N 1.48 -0.89 2.45", "Ga 1.21 -2.69 -0.63", "Ga -2.43 -0.15 1.93", "Ga -1.49 -2.70 0.68", "N -1.57 -0.82 -2.75", "Ga 1.19 2.39 -1.90", "N 0.20 1.73 2.99", "N -2.56 1.78 -1.57", "N 2.97 1.73 0.64", "N -2.53 1.79 1.63"]}, "in_the_perfect_crystal": {"nearest_atoms": "4 N at 1.82–1.83 Å", "ang_off_its_site": 0.01, "host_atoms_that_moved_over_0.3_bonds": 0, "Lowdin_charge_e": 1.56, "moment_added_to_the_cell_muB": 0.0, "charge_correction_eV": 0.09, "atoms": ["Be 0.00 0.00 0.00", "N 1.72 -0.60 0.00", "N -0.86 -0.60 1.49", "N -0.86 -0.60 -1.49", "N 0.00 1.83 0.00", "Ga -0.90 2.54 -1.55", "Ga 1.79 2.54 0.00", "Ga -0.90 2.54 1.55", "Ga 1.80 -2.54 0.00", "Ga -0.90 -2.54 -1.56", "Ga -0.90 -2.54 1.56", "Ga 2.70 -0.01 -1.56", "Ga 2.70 -0.01 1.56", "Ga -2.70 -0.01 1.57", "Ga -2.70 -0.01 -1.57", "Ga -0.01 -0.01 3.13", "Ga -0.01 -0.01 -3.13", "N 0.00 -3.25 0.00"]}}, "run_times": ["r²SCAN relaxation of the host alone in the dipole's cell, with a search for lower electronic states, in our DFT code (576 atoms): 417 s on 32 vCPUs (AMD EPYC).", "a search of a defect's sites and shapes, with the learned potential PET-MAD, 2 runs (576 atoms): 158 to 375 s each on 16 vCPUs (Intel Xeon).", "r²SCAN relaxation of the defect in the dipole's cell, with a search for lower electronic states, in our DFT code, 8 runs (576 atoms): 29 to 62 s each on one H100.", "relaxations with a learned potential, and not DFT, 6 runs (576 atoms): 5 to 12 s each on one shared H100.", "r²SCAN relaxation of the host after the guest has left, in the dipole's cell, with a search for lower electronic states, in our DFT code (576 atoms): 33 s on one H100.", "HSE06 single point of the defect in the dipole's cell, with a search for lower electronic states, in our DFT code, 2 runs (576 atoms): 66 to 71 s each on one H100.", "HSE06 single point of the host alone in the dipole's cell, with a search for lower electronic states, in our DFT code (576 atoms): 57 s on one H200.", "r²SCAN relaxation of carriers that the clean core traps, in the dipole's cell, with a search for lower electronic states, in our DFT code, 4 runs (576 atoms): 450 to 2,179 s each on 32 vCPUs (AMD EPYC, Intel Xeon).", "dielectric-dependent r²SCAN hybrid single point of the defect in the dipole's cell, with a search for lower electronic states, in our DFT code (576 atoms): 76 s on one H100.", "dielectric-dependent r²SCAN hybrid single point of the host alone in the dipole's cell, with a search for lower electronic states, in our DFT code (576 atoms): 71 s on one H200.", "r²SCAN relaxation of the host alone in the perfect supercell, with a search for lower electronic states, in our DFT code (576 atoms): 513 s on 32 vCPUs (AMD EPYC).", "r²SCAN relaxation of the defect in the perfect supercell, with a search for lower electronic states, in our DFT code, 8 runs (576 atoms): 28 to 50 s each on one H100.", "HSE06 single point of the defect in the perfect supercell, with a search for lower electronic states, in our DFT code, 2 runs (576 atoms): 61 to 72 s each on one H100.", "HSE06 single point of the host alone in the perfect supercell, with a search for lower electronic states, in our DFT code (576 atoms): 57 s on one H200.", "dielectric-dependent r²SCAN hybrid single point of the defect in the perfect supercell, with a search for lower electronic states, in our DFT code (576 atoms): 77 s on one H100.", "dielectric-dependent r²SCAN hybrid single point of the host alone in the perfect supercell, with a search for lower electronic states, in our DFT code (576 atoms): 70 s on one H200."]}